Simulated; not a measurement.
{"material": "amorphous SiO₂/largely crystalline HfO₂ with an oxide layer of 50% Ra and 50% Th", "family": "dipole layers between amorphous silica and largely crystalline hafnia", "design": {"dopant": "Ra", "codopant": "Th", "share": 50}, "added_cations_1e14_per_cm2": {"Ra": 3.63, "Th": 3.63}, "method": "Learned potentials made this structure. NEP89 quenched the two films, and PET-MAD relaxed them, and then, with every mass set to 25 u, melted the middle of the stack at 5000 K, held it at 3200 K for 4.5 ps, cooled it to 1400 K in 9 ps and then to 100 K, and relaxed it. r²SCAN at 500 eV (PAW, Γ point, dipole correction) then relaxed it for up to 12 steps, towards 0.12 eV/Å. Atoms tagged 0 stayed where the potentials put them, and those tagged 2 moved as one body. The undoped stacks' and crystalline oxides' values were calculated beforehand in the DFT code, with the same PAW files. A threshold shift is the vacuum step of a blank, which is the same stack with a layer of HfO₂, less this stack's.", "check_against_measurements": "This method missed its check: for six elements, differences between mean shifts were 0.32 V off, where 0.25 was allowed and predicting no change gives 0.44. That supports a large change's direction, and not its size. The other quantities are unchecked. No measured shift was compared for Ra. No measured shift was compared for Th.", "limits": "There is no silicon channel, gate metal or fixed charge, and the layer was put at the interface by hand. The potentials have no explicit long-range electrostatics. PET-MAD's energies favour large dipoles more than r²SCAN's do, so it probably exaggerates differences between layers. The slab's free faces can set its gap. The melt's height is fixed by an assumed volume for each oxide, which the added thickness mostly repeats.", "note": "This is one small glass. Its step scatters from glass to glass by 0.6 to 1.2 V, depending on the layer, so only the mean of many is a prediction. A state's shares are as the DFT code divides it among the atoms, and another division would give other shares.", "zero_of_the_shifts": "The blank only adds HfO₂ to HfO₂, which should shift nothing, yet its vacuum step lies 0.26 ± 0.05 V from that of the stack with no layer, for an unknown cause. So the zero of these shifts is unsure by about that much, and those from the blank were mostly more negative than the measured ones.", "threshold_shift_of_all_cells_V": {"mean": -0.759, "standard_error": 0.076, "cells": 128, "mean_from_the_stack_with_no_layer": -0.494}, "r2SCAN": {"vacuum_step_hafnia_less_silica_eV": -0.855, "slab_gap_eV": 3.782, "highest_filled_state_shares": {"O": 0.93, "Si": 0.0, "Hf": 0.05, "Th": 0.0, "Ra": 0.02}, "lowest_empty_state_shares": {"O": 0.55, "Si": 0.02, "Hf": 0.11, "Th": 0.19, "Ra": 0.13}, "threshold_shift_V": 0.087, "largest_force_left_eV_per_angstrom": 0.059, "dopants": {"Ra": {"effective_coordination_number": 6.52, "oxygen_bond_angstrom": 2.847, "share_of_its_oxygens_on_Si": 0.38, "share_of_its_oxygens_on_Hf": 0.75}, "Th": {"effective_coordination_number": 4.89, "oxygen_bond_angstrom": 2.259, "share_of_its_oxygens_on_Si": 0.56, "share_of_its_oxygens_on_Hf": 0.33}}, "Si_O_Si_bridges": 41, "oxygens_on_one_Si": 14, "O_O_bonds": 0}, "structure_from_the_learned_potentials": {"cell_angstrom": [10.5, 10.5, 30.0], "elements": "O Si Si O O Si Si O O Si O O O O O O Si Si O O O O O Si O O O O O Si O O Si Si Si O O O O O Si O Si O O Si O Si O O O O O O Si Si Si O Si O Si O O O O O Si Si Si O O O O O Hf O O O O O Hf O Hf O Hf O O O O Hf O O O O O Hf O Hf Hf O Hf O O Hf Hf O O O O Hf O O Hf O O Hf Hf O Hf Hf O Hf Hf O O O Hf O O O O Hf O Hf O O Hf Hf O O O O O O Th O O Ra O O Ra Th Ra O O O O O O O Th Ra O Th", "tags": "10001001011011011111001100001111101001110010110010011001110010110010011122221221212122121122222112222121121211221221121211111121211221122211111111111111111111111111", "positions_angstrom": [[1.37, 7.28, 14.998], [0.858, 0.258, 6.571], [0.683, 7.931, 6.224], [0.767, 7.976, 7.854], [7.685, 7.358, 12.498], [5.648, 7.048, 6.478], [1.409, 3.101, 6.636], [5.924, 0.221, 11.878], [6.904, 7.275, 5.426], [2.907, 1.549, 11.621], [7.537, 4.687, 12.975], [8.52, 2.298, 8.099], [3.08, 5.555, 14.086], [0.139, 9.406, 12.27], [2.857, 6.079, 7.943], [3.831, 0.72, 10.5], [0.742, 0.097, 13.224], [7.406, 0.902, 11.891], [9.312, 7.796, 10.638], [1.972, 8.834, 10.098], [10.346, 3.455, 6.378], [1.143, 9.414, 5.69], [2.29, 0.476, 12.76], [8.48, 6.042, 12.871], [4.306, 6.373, 5.822], [8.108, 4.556, 6.877], [7.948, 8.412, 7.51], [8.141, 2.042, 5.626], [6.015, 9.694, 9.425], [8.235, 2.953, 9.533], [0.592, 6.216, 9.563], [9.369, 6.262, 14.228], [5.017, 10.134, 10.655], [8.178, 8.204, 5.89], [9.577, 9.303, 11.067], [1.36, 10.481, 8.094], [1.685, 6.778, 5.696], [1.556, 1.959, 10.76], [2.195, 7.606, 12.47], [10.394, 1.451, 13.062], [8.206, 0.493, 6.179], [6.148, 6.028, 7.626], [2.626, 7.124, 13.969], [6.993, 0.261, 7.274], [3.785, 8.178, 14.421], [2.926, 7.978, 11.088], [1.627, 2.932, 8.224], [8.802, 3.104, 6.702], [10.114, 9.871, 9.661], [5.395, 8.51, 7.207], [6.852, 3.969, 9.128], [9.885, 3.341, 9.923], [4.33, 8.801, 11.32], [9.749, 0.4, 6.694], [2.838, 5.842, 6.349], [1.063, 3.108, 9.744], [9.623, 6.294, 10.214], [8.29, 10.11, 11.545], [6.639, 9.308, 7.943], [1.596, 1.596, 6.003], [9.392, 3.3, 16.485], [2.412, 4.269, 6.064], [3.207, 6.606, 10.32], [7.687, 2.045, 10.74], [9.667, 7.594, 5.7], [8.064, 9.692, 5.185], [2.165, 5.798, 9.414], [0.899, 9.18, 8.945], [7.376, 5.182, 8.195], [8.507, 5.915, 9.104], [9.511, 5.508, 11.657], [2.039, 4.354, 10.137], [4.657, 6.53, 23.004], [4.327, 8.279, 24.815], [3.179, 10.03, 24.389], [7.136, 4.78, 24.769], [3.383, 8.213, 20.858], [9.58, 8.282, 24.812], [7.179, 10.033, 22.809], [9.218, 1.889, 17.248], [0.515, 1.28, 23.282], [3.554, 3.204, 19.053], [5.772, 4.779, 23.29], [0.814, 1.262, 21.124], [3.182, 3.029, 24.386], [1.884, 4.785, 24.765], [8.101, 3.478, 15.514], [7.185, 6.524, 22.807], [6.16, 10.123, 19.173], [7.462, 10.013, 20.662], [4.655, 3.03, 22.996], [4.653, 10.032, 23.004], [9.906, 6.533, 22.999], [1.882, 1.28, 24.755], [9.58, 4.785, 24.815], [2.286, 9.934, 20.677], [0.807, 8.239, 21.068], [8.435, 6.53, 24.392], [5.77, 1.282, 23.294], [9.578, 1.276, 24.81], [8.433, 3.031, 24.397], [5.83, 6.102, 14.675], [1.929, 3.034, 22.803], [2.204, 3.047, 20.686], [4.758, 4.776, 19.609], [7.185, 3.03, 22.811], [6.152, 6.376, 19.171], [9.905, 3.034, 23.007], [3.264, 1.29, 20.707], [7.226, 2.961, 20.758], [9.899, 10.03, 22.994], [7.138, 8.279, 24.761], [10.121, 4.939, 19.48], [1.929, 10.027, 22.802], [1.934, 6.529, 22.802], [9.921, 8.175, 15.121], [7.467, 6.571, 20.708], [4.324, 1.284, 24.815], [4.883, 8.247, 19.219], [3.182, 6.529, 24.39], [3.331, 4.795, 21.036], [4.738, 1.306, 19.182], [2.238, 6.56, 20.687], [0.799, 3.231, 19.156], [0.795, 4.845, 21.163], [4.732, 1.094, 17.246], [0.52, 4.784, 23.288], [0.509, 9.926, 14.699], [1.886, 8.282, 24.759], [9.596, 4.539, 17.514], [1.019, 9.801, 19.03], [8.433, 10.029, 24.391], [7.136, 1.284, 24.77], [10.052, 8.233, 19.288], [6.117, 8.246, 21.042], [4.326, 4.776, 24.81], [0.519, 8.283, 23.284], [5.768, 8.281, 23.29], [8.841, 6.562, 19.144], [8.814, 9.857, 18.941], [5.142, 8.334, 17.284], [6.04, 4.778, 21.201], [0.917, 6.493, 19.08], [6.112, 3.123, 19.104], [9.238, 3.188, 13.542], [7.605, 1.613, 13.307], [5.102, 6.375, 12.2], [2.986, 9.743, 16.499], [7.906, 8.571, 15.074], [3.617, 6.4, 19.015], [1.881, 5.192, 16.605], [4.994, 4.578, 13.146], [7.128, 0.195, 16.638], [8.493, 1.406, 20.539], [8.527, 4.55, 20.618], [3.638, 9.935, 19.091], [0.132, 3.348, 15.422], [8.632, 8.302, 20.878], [9.999, 8.055, 17.045], [3.756, 2.746, 12.289], [10.229, 1.161, 19.122], [7.359, 6.244, 16.748], [5.996, 1.295, 21.145], [5.905, 7.984, 13.551]]}, "structure_after_r2SCAN": {"cell_angstrom": [10.5, 10.5, 30.0], "elements": "O Si Si O O Si Si O O Si O O O O O O Si Si O O O O O Si O O O O O Si O O Si Si Si O O O O O Si O Si O O Si O Si O O O O O O Si Si Si O Si O Si O O O O O Si Si Si O O O O O Hf O O O O O Hf O Hf O Hf O O O O Hf O O O O O Hf O Hf Hf O Hf O O Hf Hf O O O O Hf O O Hf O O Hf Hf O Hf Hf O Hf Hf O O O Hf O O O O Hf O Hf O O Hf Hf O O O O O O Th O O Ra O O Ra Th Ra O O O O O O O Th Ra O Th", "tags": "10001001011011011111001100001111101001110010110010011001110010110010011122221221212122121122222112222121121211221221121211111121211221122211111111111111111111111111", "positions_angstrom": [[1.363, 7.179, 14.996], [0.858, 0.258, 6.571], [0.683, 7.931, 6.224], [0.767, 7.976, 7.854], [7.608, 7.258, 12.323], [5.648, 7.048, 6.478], [1.409, 3.101, 6.636], [5.91, 0.201, 11.85], [6.904, 7.275, 5.426], [2.884, 1.49, 11.597], [7.524, 4.61, 12.83], [8.52, 2.298, 8.099], [3.083, 5.464, 14.093], [0.105, 9.332, 12.271], [2.857, 6.079, 7.943], [3.821, 0.7, 10.454], [0.742, 0.028, 13.199], [7.397, 0.872, 11.865], [9.353, 7.785, 10.571], [1.943, 8.795, 10.111], [10.346, 3.455, 6.378], [1.143, 9.414, 5.69], [2.281, 0.383, 12.702], [8.435, 5.989, 12.761], [4.306, 6.373, 5.822], [8.108, 4.556, 6.877], [7.948, 8.412, 7.51], [8.141, 2.042, 5.626], [6.014, 9.677, 9.42], [8.233, 2.949, 9.533], [0.591, 6.157, 9.494], [9.312, 6.212, 14.118], [4.994, 10.111, 10.636], [8.178, 8.204, 5.89], [9.571, 9.285, 11.043], [1.36, 10.481, 8.094], [1.685, 6.778, 5.696], [1.541, 1.923, 10.737], [2.192, 7.528, 12.471], [10.395, 1.379, 13.021], [8.206, 0.493, 6.179], [6.148, 6.028, 7.626], [2.623, 7.034, 13.976], [6.993, 0.261, 7.274], [3.791, 8.08, 14.414], [2.915, 7.938, 11.096], [1.627, 2.932, 8.224], [8.802, 3.104, 6.702], [10.118, 9.888, 9.654], [5.395, 8.51, 7.207], [6.852, 3.969, 9.128], [9.881, 3.319, 9.923], [4.305, 8.786, 11.298], [9.749, 0.4, 6.694], [2.838, 5.842, 6.349], [1.06, 3.09, 9.746], [9.639, 6.28, 10.164], [8.272, 10.081, 11.501], [6.639, 9.308, 7.943], [1.596, 1.596, 6.003], [9.377, 3.202, 16.416], [2.412, 4.269, 6.064], [3.207, 6.586, 10.302], [7.67, 2.01, 10.705], [9.667, 7.594, 5.7], [8.064, 9.692, 5.185], [2.17, 5.767, 9.409], [0.899, 9.18, 8.945], [7.376, 5.182, 8.195], [8.509, 5.923, 9.067], [9.522, 5.477, 11.584], [2.042, 4.33, 10.149], [4.715, 6.452, 22.928], [4.385, 8.201, 24.739], [3.236, 9.952, 24.313], [7.194, 4.702, 24.692], [3.414, 8.142, 20.793], [9.638, 8.204, 24.736], [7.237, 9.955, 22.733], [9.245, 1.751, 17.112], [0.573, 1.202, 23.206], [3.548, 3.178, 18.953], [5.83, 4.701, 23.214], [0.844, 1.177, 21.034], [3.24, 2.951, 24.31], [1.942, 4.707, 24.689], [8.096, 3.434, 15.449], [7.242, 6.446, 22.731], [6.176, 10.096, 19.101], [7.486, 9.953, 20.574], [4.713, 2.952, 22.92], [4.711, 9.954, 22.928], [9.964, 6.455, 22.923], [1.94, 1.202, 24.679], [9.637, 4.707, 24.739], [2.315, 9.862, 20.574], [0.842, 8.167, 20.982], [8.493, 6.452, 24.316], [5.828, 1.204, 23.218], [9.635, 1.198, 24.734], [8.491, 2.953, 24.321], [5.89, 6.014, 14.614], [1.987, 2.956, 22.726], [2.229, 2.985, 20.592], [4.777, 4.717, 19.544], [7.243, 2.952, 22.735], [6.177, 6.303, 19.118], [9.963, 2.956, 22.931], [3.286, 1.234, 20.594], [7.24, 2.891, 20.689], [9.957, 9.952, 22.918], [7.196, 8.202, 24.685], [10.137, 4.866, 19.41], [1.987, 9.949, 22.726], [1.992, 6.451, 22.726], [9.938, 8.102, 15.04], [7.495, 6.494, 20.626], [4.382, 1.206, 24.738], [4.932, 8.192, 19.128], [3.239, 6.451, 24.314], [3.368, 4.728, 20.974], [4.749, 1.241, 19.074], [2.269, 6.497, 20.595], [0.827, 3.152, 19.068], [0.828, 4.766, 21.086], [4.67, 1.101, 17.154], [0.578, 4.706, 23.212], [0.556, 9.86, 14.676], [1.944, 8.204, 24.683], [9.552, 4.395, 17.497], [1.038, 9.736, 18.922], [8.491, 9.951, 24.315], [7.193, 1.206, 24.694], [10.067, 8.16, 19.202], [6.156, 8.194, 20.959], [4.384, 4.698, 24.733], [0.577, 8.205, 23.208], [5.825, 8.203, 23.214], [8.873, 6.488, 19.089], [8.83, 9.792, 18.887], [5.286, 8.286, 17.224], [6.067, 4.701, 21.134], [0.935, 6.412, 18.993], [6.108, 3.036, 19.051], [9.246, 3.152, 13.491], [7.604, 1.582, 13.272], [5.011, 6.352, 12.209], [2.932, 9.689, 16.422], [7.944, 8.54, 14.888], [3.634, 6.336, 18.934], [1.937, 4.994, 16.621], [5.006, 4.547, 13.156], [7.091, 0.043, 16.561], [8.52, 1.357, 20.44], [8.553, 4.468, 20.55], [3.656, 9.849, 19.004], [0.131, 3.281, 15.366], [8.662, 8.229, 20.806], [9.928, 7.987, 16.961], [3.714, 2.665, 12.304], [10.23, 1.091, 19.029], [7.433, 6.21, 16.705], [6.04, 1.22, 21.098], [5.917, 7.922, 13.535]]}, "run_times": ["melt and quench of 2 cells with the learned potential PET-MAD, 64 runs (164 atoms): 2,146 to 8,077 s each on 4 vCPUs (AMD EPYC, Intel Xeon).", "r²SCAN relaxation, 128 runs (164 atoms): 296 to 2,464 s each on 16 vCPUs (AMD EPYC, Intel Xeon).", "HSE06 single point, 4 runs (164 atoms): 992 to 1,272 s each on 16 vCPUs (Intel Xeon)."]}